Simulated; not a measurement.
{"formula": "MnNiRuSi", "space_group": "F-43m", "property": "plasma frequency and Fermi velocity", "method": {"name": "r²SCAN", "program": "The DFT code and BoltzTraP2 26.3.1", "known_error": "In our tests on 28 metals, its plasma frequencies missed the measured ones by 13% in the median and were mostly too high, most of all in the magnets Fe and FeSn, at 1.7 and 2.6 times the measured."}, "notes": ["BoltzTraP2 interpolated the bands from 145 irreducible k-points. The sums over the Fermi surface are at 300 K, without spin–orbit coupling. The plasma frequency is Drude's, unscreened. All electrons are taken to have one mean free path λ, which isn't calculated. Correlations that make electrons heavier are left out.", "These are the figures of the magnetic order that is given, and can change much with that order.", "The remaining notes are on the crystal's structure and ground state.", "r²SCAN can give a metal moments that are too large, or that the real one lacks, and can choose the wrong order."], "values": {"plasma_frequency_eV": 4.72, "rms_fermi_velocity_1e5_m_per_s": 5.92, "resistivity_times_mean_free_path_1e-16_ohm_m2": 15.0, "spin_polarisation_of_current_percent": 96}, "structure": {"cell": {"a": 5.814}, "sites": [["Mn", "4a", 0, 0, 0], ["Ni", "4c", 0.25, 0.25, 0.25], ["Ru", "4d", 0.75, 0.75, 0.75], ["Si", "4b", 0.5, 0.5, 0.5]], "relaxed_in": "r²SCAN", "starting_structure": "a calculated one from the Open Quantum Materials Database"}, "ground_state": {"method": "r²SCAN", "program": "dft", "energy_above_hull_meV_per_atom": 71, "magnetic_order": "ferromagnetic"}, "notes_on_the_results": {"notes": ["The mean plasma frequency is 4.67 eV for the majority spin and 0.65 eV for the minority spin, which add in squares. In these sums the two spins have 0.24 and 0.06 states per eV and atom, with root-mean-square velocities of 6.55 and 1.84 × 10⁵ m/s. With one relaxation time, the current's spin polarisation is 96%, in favour of the majority spin."]}, "run_times": {"this_property": ["r²SCAN single point with band energies, 3 runs (4 atoms, 16×16×16 k-mesh, spin-polarised): from 37 s (bands at 56 k-points) to 46 s (bands at 145 k-points) on 4 vCPUs (Intel Xeon), summing to 2.1 min.", "BoltzTraP2, band interpolation and Boltzmann transport, 2 runs (4 atoms, 8 bands): 10 s (145 irreducible k-points) and 11 s (56 irreducible k-points) on 4 vCPUs (AMD EPYC).", "Together these used 9.8 vCPU-minutes."]}}